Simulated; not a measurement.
{"formula": "LiSrNb2O6F", "space_group": "I-4m2", "property": "band gap", "method": {"name": "HSE06, without phonons or spin–orbit coupling, but for the values that name the coupling", "program": "dft", "known_error": "In our tests on 25 oxides of early transition metals to which it gave 2 to 4 eV, HSE06 missed the measured gap, mostly an edge of absorption, by 0.4 eV on average, and was usually too wide."}, "notes": ["Coordinates of k are in the reciprocal axes of the conventional cell."], "values": {"band_gap_eV": 3.39, "gap_type": "indirect", "valence_top_at": "zone-boundary point k = (0.5, 0.5, 0)", "conduction_bottom_at": "Γ", "least_direct_gap_eV": 4.16, "least_direct_gap_at": "Γ", "band_gap_with_spin_orbit_eV": 3.39}, "structure": {"cell": {"a": 3.827, "c": 20.312}, "sites": [["Li", "2a", 0, 0, 0], ["Sr", "2c", 0, 0.5, 0.25], ["Nb", "4f", 0, 0.5, 0.6307], ["O", "4e", 0, 0, 0.1553], ["O", "4e", 0, 0, 0.3429], ["O", "4f", 0, 0.5, 0.5437], ["F", "2d", 0, 0.5, 0.75]], "relaxed_in": "r²SCAN", "starting_structure": "a calculated one from the Materials Project"}, "ground_state": {"method": "r²SCAN", "program": "dft", "energy_above_hull_meV_per_atom": 41, "band_gap_eV": 2.39, "magnetic_order": "none"}, "notes_on_the_results": {"notes": ["Spin–orbit coupling doesn't change the gap in r²SCAN on this structure, and so is taken not to change HSE06's."]}, "run_times": {"this_property": ["HSE06 single point with band energies (11 atoms, 72 k-points, bands at 1 k-point): 20 s on 16 vCPUs (Intel Xeon).", "r²SCAN+SOC single point with band energies (11 atoms, 72 k-points, with a search for the band edges over many further k-points): 23 s on 16 vCPUs (Intel Xeon).", "Together these used 11 vCPU-minutes.", "Of these, the runs added for a study of the band edges with spin–orbit coupling (methods run: r²SCAN+SOC) used 6.1 vCPU-minutes.", "A calculation may also rest on runs that weren't added for it."]}}